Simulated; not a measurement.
{"film": "amorphous In–Ga–Zn oxide (In:Ga:Zn = 2:3:1)", "defect": "one added H", "method": "Plane-wave PAW DFT in VASP 6.6.1, with the potentials In_d, Ga_d_GW, Zn, O and H, at 450 eV, in a periodic amorphous cell of about 72 metal atoms, made self-consistent at the one k-point (¼, ¼, ¼). Each run begins with a rough one in PBEsol, which in a charged cell gives a BRMIX warning, as it starts from neutral atoms. Every run is a single point at a structure that r²SCAN relaxed in our DFT code, in a cell that a learned potential had quenched. A defect's structure is a minimum from a search about one site. It needn't be the lowest there, nor its charge the stable one. The cell has one defect for about 100 O, and a uniform background cancels any charge. Its O are matched to the perfect film's by the least movement, which also names any vacant site, and a distance from the defect is from the nearest of that site and its H. r²SCAN and LAK are meta-GGAs, and HSE06 is a screened hybrid. A quadrupole coupling, as NMR sees it, is C_Q = eQV_zz/h, where V_zz is the largest principal value in size of the electric field gradient at the nucleus, with the atoms at rest and no spin. η is that tensor's asymmetry, from 0 to 1, and near 1 the sign of C_Q means little. Q is 2.85783 for ²H, −25.58 for ¹⁷O, 772 for ¹¹⁵In, 107 for ⁷¹Ga and 122 for ⁶⁷Zn, in mb (Pyykkö, Mol. Phys. 116, 1328, 2018), the last good to 8%. The cores are frozen, so their polarisation is left out. The atoms described are any H, any hydroxyl's O, the nearest metal to any H on metal and, where electrons are trapped, the nearby metal or pair of metals whose spheres gain most s electrons in r²SCAN. Beside an H, those must also match the metals that hold the electrons in our DFT code. If that leaves no O or no metal, the most changed one is added, which is that within 4 Å whose 1s level the defect moves most, up or down. In, Ga and Zn count as bonded to O within 2.65, 2.35 and 2.5 Å, and to H within 2.45, 2.2 and 2.25, and H to O within 1.3.", "film's_making": "The film is modelled by 8 cubic, periodic and stoichiometric cells of 174 atoms, with no surface and no hydrogen of their own. A learned potential cooled each from a melt, at 10 K/ps from 1,900 to 700 K, at no pressure. r²SCAN relaxed the cells to zero pressure, though a cube keeps a shear stress of about 1 GPa, and aged them: it put a vacancy (neutral, and +2) or a proton at each O, or a hydride beside each metal atom, relaxed, undid that and relaxed again, and kept any form that was over 0.04 eV lower with no O–O or metal–metal bond. A wider search can still find lower ones. A sputtered or ALD film isn't made so, and its structure may differ.", "known_errors": "Against PySCF's r²SCAN with all electrons in 11 small molecules, the gradients at In, Ga and Zn were on average 10 to 12% too small with the usual potentials, and 2 to 4% with semicore ones, which free the next s and p shells. With either they were about 4% too small at O, and 3% too large at H. In four cells of amorphous InGaZnO₄, semicore potentials raised In's by 10%, Ga's by 9% and Zn's by 4%. No value here is corrected for that. In five defects' cells with the usual potentials, a cutoff of 600 eV or four k-points moved an element's in r²SCAN by under 1% on average. No larger cell was tried, and no second code has repeated a film.", "lab_check": "Against seven measured couplings of Zn, Ga and O in crystalline oxides and hydroxides, r²SCAN's median miss was 20%, which misses our bar of 15%, LAK's 20% and HSE06's 18%. r²SCAN's were 20 to 26% too small at three Ga, 43% at the one Zn, and up to 17% too large at three O. With semicore potentials, which we tried afterwards, its median miss was 18%. We found none at In or H, or in a film.", "series": "Quadrupole couplings: added H atoms in amorphous In–Ga–Zn oxide (In:Ga:Zn = 2:3:1)", "cell": {"name": "cell 5, site 133, from a search of the whole cell", "atoms_with_no_defect": "In24 Ga36 Zn12 O102", "side_Å": 12.95, "film's_density_g/cm³": 5.81}, "charge": "−1", "hydrogen_is": "a hydroxyl", "atoms_within_4_Å_of_the_defect_or_described_below,_by_their_numbers_in_this_cell,_xyz_in_Å": "H 174: 0.00 0.00 0.00; O 91: 0.33 -0.04 -0.92; O 86: -0.48 0.77 1.82; In 10: -0.59 1.44 -2.11; O 117: 1.94 -1.48 1.14; O 143: -0.21 -2.80 -0.02; Ga 51: -1.26 -0.98 2.36; In 16: 2.75 -0.43 -0.66; O 153: -1.93 2.22 -0.27; Ga 28: -2.15 1.48 1.39; In 2: 0.31 -2.32 -1.97; O 135: -2.80 -0.28 1.38; Ga 34: 1.90 -0.81 2.87; O 133: 2.73 1.19 -2.04; O 81: 2.22 -1.73 -2.26; In 19: 0.64 2.46 2.68; O 105: 0.20 3.32 -1.67; Zn 68: 2.56 2.64 -0.67; Ga 40: 1.51 -3.38 0.88; O 101: 2.30 1.02 2.91; O 92: 1.55 3.45 0.94; Ga 25: -3.80 -0.92 0.00; O 116: -1.05 -1.57 -3.43; O 144: 3.70 1.31 0.38; Zn 66: -0.87 -3.23 2.73", "about_this_form": ["Unlike most, this form came from a search of the whole cell, and its H lies within 3.5 Å of the site.", "Its H is bonded as at charge +1, and metals nearby trap the two further electrons. Except in Ga-rich films with no In, such forms nearly always lie over their site's form at +1 in HSE06, even with the Fermi level at the conduction edge.", "The film doesn't go back once this defect is undone, so its changes include a lasting rearrangement."], "nuclei": [{"nucleus": "²H of atom 174", "is": "a hydroxyl's H", "neighbours_(and_how_many_O_each_metal_has)": "nearest O at 0.977 and 2.03 Å; its O has In at 2.11 Å (5 O), In at 2.46 Å (6 O), In at 2.51 Å (5 O)", "C_Q_MHz": {"r²SCAN": 0.261, "LAK": 0.261, "HSE06": 0.263}, "η": {"r²SCAN": 0.06, "LAK": 0.06, "HSE06": 0.06}}, {"nucleus": "¹⁷O of atom 91", "is": "a hydroxyl's O", "neighbours_(and_how_many_O_each_metal_has)": "In at 2.11 Å (5 O), In at 2.46 Å (6 O), In at 2.51 Å (5 O); H at 0.977 Å", "from_the_defect_Å": 0.98, "in_the_perfect_film": "Ga at 1.83 Å (5 O), In at 2.04 Å (5 O), In at 2.18 Å (6 O)", "moved_from_there_Å": 0.35, "in_the_perfect_film_in_r²SCAN": {"C_Q_MHz": 4.11, "η": 0.79}, "C_Q_MHz": {"r²SCAN": -5.16, "LAK": -5.36, "HSE06": 5.32}, "η": {"r²SCAN": 0.99, "LAK": 0.87, "HSE06": 0.96}}, {"nucleus": "⁷¹Ga of atom 51", "is": "a metal with a share of the trapped electrons", "neighbours": "O at 1.96, 1.96 and 1.99 Å; nearest metal Zn at 2.32 Å", "from_the_defect_Å": 2.84, "in_the_perfect_film": "O at 1.83, 1.87, 1.96, 2.01 and 2.04 Å; nearest metal Ga at 2.84 Å", "moved_from_there_Å": 1.92, "s_electrons_gained_in_r²SCAN": 0.24, "in_the_perfect_film_in_r²SCAN": {"C_Q_MHz": -13.2, "η": 0.49}, "C_Q_MHz": {"r²SCAN": -31.3, "LAK": -32.8, "HSE06": -32.8}, "η": {"r²SCAN": 0.53, "LAK": 0.5, "HSE06": 0.49}}, {"nucleus": "⁶⁷Zn of atom 66", "is": "a metal with a share of the trapped electrons", "neighbours": "O at 1.92, 1.93 and 1.98 Å; nearest metal Ga at 2.32 Å", "from_the_defect_Å": 4.32, "in_the_perfect_film": "O at 1.95, 1.98, 1.99 and 1.99 Å; nearest metal Ga at 2.91 Å", "moved_from_there_Å": 0.43, "s_electrons_gained_in_r²SCAN": 0.1, "in_the_perfect_film_in_r²SCAN": {"C_Q_MHz": 20.3, "η": 0.68}, "C_Q_MHz": {"r²SCAN": 8.7, "LAK": 9.2, "HSE06": -9.8}, "η": {"r²SCAN": 0.92, "LAK": 0.94, "HSE06": 0.96}}], "other_atoms_within_4_Å": {"columns": "the atom (and its neighbours), its distance from the defect in Å, C_Q in MHz in the perfect film in r²SCAN, the same here in r²SCAN, LAK and HSE06, and η here in r²SCAN", "rows": ["O 86 (InGa2) 2.03 4.87 4.50 4.28 4.59 0.45", "In 10 (5 O) 2.62 246 162 159 171 0.13", "O 117 (InGa2Zn, was InGa3) 2.70 1.99 5.63 5.43 5.75 0.49", "O 143 (InGa2, was InGa3) 2.81 -2.15 5.38 5.10 5.58 0.12", "In 16 (6 O) 2.86 263 232 229 243 0.60", "O 153 (In2Ga2, was InGa2) 2.95 3.78 3.12 2.92 3.25 0.40", "Ga 28 (4 O) 2.96 22.1 19.5 19.7 20.0 0.50", "In 2 (5 O, was 6 O) 3.06 162 239 238 253 0.15", "O 135 (Ga3) 3.14 4.28 4.56 4.26 4.74 0.51", "Ga 34 (4 O, was 5 O) 3.53 9.0 -16.3 -16.5 -17.0 1.00", "O 133 (InGaZn, was In2GaZn) 3.61 -3.65 4.42 4.17 4.56 0.75", "O 81 (In3) 3.62 4.07 5.30 4.91 5.59 0.26", "In 19 (6 O) 3.69 200 -104 -103 -109 0.80", "O 105 (In2Ga, was In2GaZn) 3.72 4.54 5.51 5.19 5.74 0.30", "Zn 68 (4 O, was 5 O) 3.74 22.1 35.9 36.5 35.9 0.30", "Ga 40 (5 O) 3.81 18.4 9.6 9.6 10.0 0.61", "O 101 (In2Ga2) 3.84 2.41 3.17 2.99 3.28 0.49", "O 92 (In2GaZn) 3.90 -2.11 -3.00 -2.97 -3.05 0.81", "Ga 25 (4 O) 3.90 15.6 14.2 14.4 14.7 0.31", "O 116 (InGa2) 3.91 4.37 4.12 3.86 4.23 0.37", "O 144 (InGa2Zn) 3.95 -1.00 -1.85 -1.85 -1.91 0.57"]}, "run_times": ["r²SCAN ground state, with core levels and field gradients, in VASP, 2 runs (174 to 175 atoms): 768 to 1,111 s each on 16 vCPUs (AMD EPYC, Intel Xeon).", "LAK ground state, with core levels and field gradients, in VASP (175 atoms): 625 s on 16 vCPUs (AMD EPYC).", "HSE06 ground state, with core levels and field gradients, in VASP (175 atoms): 3,498 s on 16 vCPUs (Intel Xeon)."]}